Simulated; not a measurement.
{"step": "In–O + H₂O → In–OH + H–O", "site": "one of the stack's own In–O bonds", "place": "0.6 Å into the bixbyite In₂O₃ from interface 2, bixbyite In₂O₃(001) over amorphous Al₂O₃", "stack": "amorphous Al₂O₃ on bixbyite In₂O₃(001)", "series": ["the reactions of one bond (at In2–O173, one of the stack's own In–O bonds) in a stack of amorphous Al₂O₃ on bixbyite In₂O₃(001), by the reagent"], "model": "The clean cell has 230 atoms and is 10.2 × 10.2 Å in the plane. It repeats 15 Å of bixbyite In₂O₃ and 12 Å of amorphous Al₂O₃, with no vacuum. The periodic stack has 15 Å of bixbyite In₂O₃(001), at its own lattice, and 12 Å of amorphous Al₂O₃, with two abrupt interfaces and no hydrogen. The glass was melted and quenched between the crystal's faces, with springs to keep the crystal whole, on the learned potential NEP89, and then annealed on the learned potential PET-MAD, while a restraint kept the layers from polarising along the normal. This one was chosen from 8 that r²SCAN relaxed, by their energies, gaps, built-in fields and odd coordinations. r²SCAN aged it by keeping whichever of 140 local disturbances lowered it, and relaxed its atoms and its period. It is one model of many possible local structures. The disorder of so small a cell leaves a built-in field of about 0.5 V/nm in the film, in HSE06, which shifts its levels with depth.", "method": "Plane-wave PAW DFT in our DFT code, with waves that fade out about a cutoff of 510 eV and end at 561, the one k-point (¼, ¼, ¼) and 0.01 eV of Gaussian smearing. A model of springs sketched routes for this step, with its possible partners and the sides from which they meet. A learned potential followed those, and proposed 3 routes. The meta-GGA r²SCAN took a single point at each one's top, and relaxed the ends of each, with all atoms free in a fixed lattice. It ran a climbing-image nudged elastic band of five inner images on 3 of them, and the one with about the lowest top is given, with a preference for the named bonds and for low ends. The screened hybrid HSE06 then relaxed that route's ends and band again. The values in the double range-separated hybrid HISS are single points on HSE06's structures. The values in r²SCAN+rVV10 and the GGA RPBE are single points on r²SCAN's structures. The periodic images of each stage's fitted dipole are removed by this study's own model of layered dielectrics. Every functional's start, top and end were solved with a search for lower electronic states. This is one step at one site of one model, and another mechanism can be lower. The energies have no vibrations, tunnelling or temperature.", "known_errors": "Against 10 measured activation energies of H₂'s reaction with dangling bonds and of the H's loss, with zero-point terms, HSE06 was 0.35 eV off on average (16% of their size). That missed our marks, but beat predicting no change between like cases. The others' mean misses were: HISS 0.36 eV (17%), r²SCAN 0.39 eV (18%). At the Si and Ge of a channel, its barriers counted from H₂ in the gas were on average 0.33 eV too low (21%), and its energies to free an H atom 0.48 eV too high (18%). Some of the measured barriers count from H₂ dissolved in the oxide, which could move that first error by 0.1 eV (6%) either way. Those are all in Si, SiGe, SiC or SiO₂, and no other material's, passivant's or step's energy was checked. In 162 cases drawn at random, a wider search from another seed found a top over 0.1 eV lower in r²SCAN for 11, by up to 1.05 eV (65% of its barrier). In 124 cases, VASP's r²SCAN barrier on the same structures differed by 0.01 eV on average (0.9%).", "notes": ["In r²SCAN another route's start, with the reactants placed otherwise, lies 0.08 eV under this one's, so the barrier from there is that much higher."], "conventions": "The reaction energy is the end's less the start's. Each is this route's own local minimum, with the reactants or the products side by side, and their lowest form can lie well under it. Atoms keep their numbers in the clean stack, but for added ones and the site's own H, which follow those, and z runs across the layers. Each near atom is given in one periodic image, so a bond may cross the cell's edge. An IAO charge is an atom's charge in our DFT code's intrinsic atomic orbitals.", "bonds_in_HSE06": {"broken": ["In2–O173", "O231–H233"], "formed": ["In2–O231", "In4–O231", "Al122–O231", "Al149–O186", "O173–H233"]}, "barrier_eV": {"HSE06": 0.67, "HISS": 0.73, "r²SCAN": 0.65, "r²SCAN+rVV10": 0.65, "RPBE": 0.63}, "reverse_barrier_eV": {"HSE06": 0.27, "HISS": 0.31, "r²SCAN": 0.27, "r²SCAN+rVV10": 0.27, "RPBE": 0.28}, "reaction_energy_eV": {"HSE06": 0.4, "HISS": 0.42, "r²SCAN": 0.38, "r²SCAN+rVV10": 0.38, "RPBE": 0.35}, "eV over the neutral site alone and H₂O in the gas": {"start": {"HSE06": 0.69, "HISS": 0.49, "r²SCAN": 0.46, "r²SCAN+rVV10": 0.2, "RPBE": 1.62}, "top": {"HSE06": 1.36, "HISS": 1.22, "r²SCAN": 1.11, "r²SCAN+rVV10": 0.85, "RPBE": 2.25}, "end": {"HSE06": 1.08, "HISS": 0.91, "r²SCAN": 0.84, "r²SCAN+rVV10": 0.58, "RPBE": 1.97}}, "agreement_of_the_functionals": {"spread_of_the_barrier": "0.10 eV, or 15% of HSE06's barrier", "all_give_the_reaction_energy_one_sign": true}, "paths": {"HSE06": {"distance_along_it_angstrom": [0.0, 0.9, 1.78, 2.67, 3.49, 4.42, 5.37], "uncorrected_energy_eV": [0.0, 0.08, 0.3, 0.4, 0.67, 0.51, 0.39], "lengths_angstrom": {"In2–O173": [2.22, 2.22, 2.27, 2.45, 2.8, 3.13, 3.0], "In2–O231": [2.78, 2.54, 2.75, 2.81, 2.56, 2.32, 2.32], "In4–O231": [2.87, 2.64, 2.46, 2.3, 2.22, 2.29, 2.37], "Al122–O231": [2.58, 2.63, 2.76, 2.67, 2.54, 2.34, 1.98], "Al149–O186": [2.78, 2.22, 2.14, 2.15, 2.15, 2.11, 2.04], "O173–H233": [3.43, 3.01, 2.15, 1.59, 1.17, 0.97, 0.96], "O231–H233": [0.98, 0.96, 0.96, 0.99, 1.19, 1.61, 2.21]}}, "r²SCAN": {"distance_along_it_angstrom": [0.0, 0.76, 1.7, 2.46, 3.34, 4.2, 5.17], "uncorrected_energy_eV": [0.0, 0.04, 0.26, 0.35, 0.65, 0.52, 0.38], "lengths_angstrom": {"In2–O173": [2.22, 2.23, 2.27, 2.42, 2.8, 3.12, 3.01], "In2–O231": [2.73, 2.53, 2.77, 2.81, 2.53, 2.32, 2.31], "In4–O231": [2.79, 2.66, 2.48, 2.33, 2.24, 2.3, 2.38], "Al122–O231": [2.57, 2.62, 2.75, 2.68, 2.54, 2.36, 1.98], "Al149–O186": [2.62, 2.16, 2.09, 2.11, 2.11, 2.08, 2.02], "O173–H233": [3.4, 3.02, 2.11, 1.63, 1.17, 0.98, 0.96], "O231–H233": [0.98, 0.96, 0.96, 0.98, 1.21, 1.6, 2.19]}}}, "hydrogen's_vibrations_in_r²SCAN": {"moving_atoms_with_all_others_held": ["H233"], "harmonic_modes_per_cm": {"start": [677, 1294, 3316], "top": [309, 1185, 1745], "end": [779, 971, 3596]}, "note": "The top's unstable mode needs atoms that are held here, so it isn't among these, and the top's zero-point term keeps a mode too many.", "zero_point_energy_to_add_eV": {"barrier": {"H": -0.127, "D": -0.09}, "reverse_barrier": {"H": -0.131, "D": -0.092}, "reaction_energy": {"H": 0.004, "D": 0.003}}}, "rates": {"about": "Estimates as (kT/h) exp(−barrier/kT), with any zero-point term above, and with no entropy or tunnelling. They are for atoms that already lie as at that end, so the supply of a reactant isn't in them. A barrier under 0.15 eV has none, nor has a path with no top between its ends, or an end that is held or that lies over a dip. The isotope ratio is from the harmonic partition functions of the modes above. An error of 0.1 eV is a factor of 18 at 125 °C, and of 6 at 400 °C.", "forward at 125 °C": {"log10_per_second": {"HSE06": 6.0, "HISS": 5.3, "r²SCAN": 6.3, "r²SCAN+rVV10": 6.3, "RPBE": 6.6}, "spread_in_decades": 1.3, "rate_over_that_with_D_for_every_moving_H": 2.6}, "forward at 400 °C": {"log10_per_second": {"HSE06": 9.1, "HISS": 8.6, "r²SCAN": 9.2, "r²SCAN+rVV10": 9.2, "RPBE": 9.4}, "spread_in_decades": 0.8, "rate_over_that_with_D_for_every_moving_H": 1.7}, "reverse at 125 °C": {"log10_per_second": {"HISS": 10.7}, "rate_over_that_with_D_for_every_moving_H": 2.7}, "reverse at 400 °C": {"log10_per_second": {"HISS": 11.8}, "rate_over_that_with_D_for_every_moving_H": 1.7}}, "electrons_in_HSE06": {"gap of bixbyite In₂O₃, eV": 2.6, "start": {"iao_charges": {"O231": -0.71, "H232": 0.37, "H233": 0.37, "In2": 1.26, "O173": -0.87}}, "top": {"iao_charges": {"O231": -0.72, "H232": 0.39, "H233": 0.34, "In2": 1.25, "O173": -0.85}}, "end": {"iao_charges": {"O231": -0.76, "H232": 0.39, "H233": 0.36, "In2": 1.23, "O173": -0.74}}}, "ends_in_HSE06": {"start": [{"atom": "O231", "bonds_angstrom": {"H233": 0.977, "H232": 0.992}, "bond_angles_degrees": [102.3]}, {"atom": "H232", "bonds_angstrom": {"O231": 0.992}}, {"atom": "H233", "bonds_angstrom": {"O231": 0.977}}, {"atom": "In2", "bonds_angstrom": {"O105": 2.108, "O90": 2.15, "O185": 2.168, "O211": 2.199, "O173": 2.221, "O93": 2.222}}, {"atom": "O173", "bonds_angstrom": {"Al122": 1.724, "In1": 2.1, "In2": 2.221}, "bond_angles_degrees": [101.0, 119.3, 131.9]}], "end": [{"atom": "O231", "bonds_angstrom": {"H232": 0.96, "Al122": 1.976, "In2": 2.318, "In4": 2.367}, "bond_angles_degrees": [99.1, 100.4, 102.0, 102.9, 123.1, 124.3]}, {"atom": "H232", "bonds_angstrom": {"O231": 0.96}}, {"atom": "H233", "bonds_angstrom": {"O173": 0.958}}, {"atom": "In2", "bonds_angstrom": {"O185": 2.066, "O105": 2.075, "O93": 2.159, "O90": 2.172, "O211": 2.302, "O231": 2.318}}, {"atom": "O173", "bonds_angstrom": {"H233": 0.958, "Al122": 1.746, "In1": 2.073}, "bond_angles_degrees": [106.1, 109.3, 140.5]}]}, "near_atoms_in_HSE06_angstrom": {"start": {"H233": [-1.04, -1.65, -1.51], "O173": [0.4, 0.97, 0.17], "O231": [-0.75, -1.38, -0.62], "H232": [-1.58, -1.48, -0.08], "Al122": [1.33, 0.1, -0.99], "In2": [-1.27, 0.35, 1.5], "O202": [2.13, -1.2, -0.04], "O218": [0.52, -0.23, -2.55], "O105": [-0.28, -1.31, 2.33], "O211": [-2.37, 1.67, 0.12], "In4": [1.01, -2.61, 1.29], "O185": [-2.82, -0.94, 0.7], "In1": [1.34, 2.43, 1.36], "O90": [-0.07, 1.47, 2.89], "Al144": [-0.77, 0.99, -2.93], "O214": [-2.39, 0.71, -2.23], "Al152": [-1.27, 2.87, -0.72], "Al154": [-3.35, 0.21, -0.58], "O168": [-0.38, 2.53, -2.19], "O195": [2.93, 0.83, -1.58], "O220": [-0.21, 3.6, 0.51], "Al162": [0.53, -1.97, -3.18], "O226": [1.44, -2.89, -1.98], "O192": [-0.51, -3.9, -0.03], "O186": [-1.17, -2.36, -3.15], "O112": [3.02, 3.0, 0.2], "O93": [-2.92, 1.1, 2.78], "O111": [-3.93, -1.08, -1.71], "Al149": [-1.76, -4.35, -1.3]}, "top, those over 0.1 Å from the start": {"H233": [0.0, 0.0, 0.0], "O173": [0.56, 1.03, -0.05], "O231": [-0.29, -1.16, -0.07], "H232": [-1.22, -1.41, -0.19], "Al122": [1.57, 0.17, -1.17], "In2": [-1.49, 0.26, 1.69], "O202": [2.28, -1.1, -0.11], "O105": [-0.35, -1.26, 2.54], "In4": [0.9, -2.49, 1.24], "O90": [-0.13, 1.48, 2.79], "O195": [3.08, 0.91, -1.73], "O220": [-0.15, 3.67, 0.45], "Al162": [0.44, -2.03, -3.08], "O192": [-0.53, -3.78, -0.09], "O186": [-1.26, -2.59, -2.93], "O93": [-3.03, 1.15, 2.83], "Al149": [-1.7, -4.12, -1.48]}, "end, those over 0.1 Å from the start": {"H233": [-0.17, 1.3, -0.17], "O173": [0.79, 1.33, -0.13], "O231": [-0.18, -0.91, -0.07], "H232": [-0.86, -1.44, -0.49], "Al122": [1.34, -0.08, -1.02], "In2": [-1.39, 0.18, 1.58], "O202": [2.29, -1.19, 0.0], "O218": [0.42, -0.31, -2.56], "O105": [-0.29, -1.29, 2.55], "O211": [-2.18, 1.73, 0.08], "In4": [0.96, -2.48, 1.28], "In1": [1.39, 2.59, 1.39], "O90": [-0.07, 1.48, 2.71], "Al152": [-1.28, 3.13, -0.83], "O220": [-0.12, 3.8, 0.38], "Al162": [0.42, -2.07, -3.09], "O192": [-0.56, -3.68, -0.09], "O186": [-1.3, -2.63, -2.91], "O111": [-4.02, -1.02, -1.74], "Al149": [-1.73, -4.05, -1.51]}}, "other_routes_in_r²SCAN": ["Its top lies 0.00 eV over the given one's.", "Its top lies 0.10 eV over the given one's."], "run_times": ["r²SCAN relaxation in our DFT code (230 atoms): 73 s on 16 vCPUs (AMD EPYC).", "r²SCAN single point with a search for lower states in our DFT code, 4 runs (230 to 233 atoms): 100 to 213 s each on 16 vCPUs (AMD EPYC, Intel Xeon).", "sketches of the reaction's routes from a model of springs: 4 s on 2 vCPUs (AMD EPYC).", "searches for saddles and their ends with a learned potential, and not DFT (233 atoms): 73 s on one shared H100.", "r²SCAN single point in our DFT code, 3 runs (233 atoms): 33 to 41 s each on 16 vCPUs (AMD EPYC).", "r²SCAN relaxation of a reaction's end in our DFT code, 6 runs (233 atoms): 60 to 142 s each on 16 vCPUs (AMD EPYC, Intel Xeon).", "r²SCAN elastic band in our DFT code, 3 runs (233 atoms): 350 to 473 s each on 16 vCPUs (AMD EPYC).", "HSE06 relaxation in our DFT code (230 atoms): 186 s on 16 vCPUs (AMD EPYC).", "HSE06 single point with a search for lower states in our DFT code (230 atoms): 371 s on 32 vCPUs (AMD EPYC).", "HSE06 relaxation of a reaction's end in our DFT code (233 atoms): 338 s on 16 vCPUs (Intel Xeon).", "HSE06 relaxation of a reaction's end in our DFT code (233 atoms): 16 s on one H200.", "HSE06 elastic band in our DFT code (233 atoms): 74 s on one H200.", "HSE06 single point with a search for lower states in our DFT code, 3 runs (233 atoms): 27 to 29 s each on one H200.", "HISS single point with a search for lower states in our DFT code, 3 runs (233 atoms): 42 to 51 s each on one H200.", "HISS single point with a search for lower states in our DFT code (230 atoms): 462 s on 32 vCPUs (AMD EPYC).", "RPBE single point with a search for lower states in our DFT code, 4 runs (230 to 233 atoms): 57 to 151 s each on 16 vCPUs (AMD EPYC, Intel Xeon).", "r²SCAN+rVV10 single point with a search for lower states in our DFT code, 4 runs (230 to 233 atoms): 96 to 205 s each on 16 vCPUs (AMD EPYC, Intel Xeon).", "r²SCAN displacements of hydrogen in our DFT code, 3 runs (233 atoms): 122 to 354 s each on 16 vCPUs (AMD EPYC, Intel Xeon)."]}